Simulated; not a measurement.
{"formula": "Li3Y(BO3)2", "space_group": "P2_1/c", "property": "relaxed structure and formation energy", "method": {"name": "r²SCAN", "program": "dft", "known_error": "On oxides and halides in our tests, it missed measured formation enthalpies by 0.07 eV per atom and volumes by 1% on average. Its competing phases and elements may have used any of our builds. Put on one zero, their energies agreed within 0.13 meV per atom in nine of ten, but about one magnetic run in fifty ended in another state."}, "notes": ["A learned potential took the relaxation's first steps, and DFT finished it. No distortion of lower symmetry was looked for, except any that an order of spins or orbitals brings, so the crystal may be unstable against one.", "The hull is built from a list of measured and predicted phases of these elements, in the same method. Most of those were relaxed by a learned potential and then loosely by DFT, which in a few left the potential's cell as it was.", "In our tests the cohesive energies of 22 transition metals missed by 0.4 eV per atom on average, and a compound carries its elements' errors in proportion.", "A label such as Li1 counts that element's sites, in the structure's order.", "The formation energy is relative to bcc Li, hcp Y (ferromagnetic in r²SCAN, unlike the real metal; the moments lower that metal by about 40 meV per Y atom), α-rhombohedral B and O₂ molecules.", "Our list of phases has no other structure of this formula, so none was compared.", "The gap in r²SCAN is typically 20 to 30% too narrow, by our tests."], "values": {"formation_energy_eV_per_atom": -2.825, "energy_above_hull_meV_per_atom": 0, "cohesive_energy_eV_per_atom": 6.01, "band_gap_eV": 5.83, "gap_is_direct": false, "least_direct_gap_eV": 5.93, "density_g_per_cm3": 3.08, "volume_Å3_per_atom": 10.21, "magnetic_order": "none", "dimensions_of_bonding": 3, "is_polar": false, "nearest_neighbours_Å": {"B–O": 1.36, "Li–O": 1.86, "Y–O": 2.28}, "neighbours": {"Li1 and Li2": "4 O at 1.92 to 2.07 Å [LiO₄, with angles of 89 to 133°]", "Li3": "4 O at 1.86 to 1.96 Å [LiO₄, with angles of 99, 104, 118 and 127°]", "Y": "8 O at 2.28 to 2.65 Å", "B1 and B2": "3 O at 1.36 to 1.40 Å", "O1, O2 and O4": "1 B at 1.36 to 1.39 Å, 2 Li at 1.86 to 2.07 Å and 1 Y at 2.28 to 2.32 Å", "O3": "1 B at 1.40 Å, 3 Li (1 at 1.96, 1 at 2.05 and 1 at 2.06 Å) and 1 Y at 2.44 Å", "O5": "1 B at 1.38 Å, 2 Li at 1.90 and 1.98 Å and 2 Y at 2.47 and 2.65 Å", "O6": "1 B at 1.37 Å, 1 Li at 1.87 Å and 2 Y at 2.30 and 2.39 Å"}, "shortest_distances_of_other_pairs_Å": {"Li–Li": 2.46, "Y–B": 2.77, "Li–Y": 3.04, "Y–Y": 3.81}, "lowest_mixture_of_other_formulas": [{"formula": "Li3BO3", "space_group": "P2_1/c", "share_of_atoms": 0.583, "formation_energy_eV_per_atom": -2.42, "structure_is_from": "the Materials Project"}, {"formula": "YBO3", "space_group": "Cmcm", "share_of_atoms": 0.417, "formation_energy_eV_per_atom": -3.377, "structure_is_from": "the Materials Project"}], "energy_above_that_mixture_meV_per_atom": -6}, "structure": {"cell": {"a": 8.618, "b": 6.38, "c": 9.989, "beta": 116.78}, "sites": [["Li", "4e", 0.1027, 0.2452, 0.4791], ["Li", "4e", 0.2065, 0.56, 0.1666], ["Li", "4e", 0.3356, 0.7209, 0.5403], ["Y", "4e", 0.3186, 0.0268, 0.3008], ["B", "4e", 0.0401, 0.6621, 0.8208], ["B", "4e", 0.4457, 0.1708, 0.1075], ["O", "4e", 0.0927, 0.7084, 0.7119], ["O", "4e", 0.121, 0.2107, 0.6921], ["O", "4e", 0.1629, 0.5573, 0.9467], ["O", "4e", 0.2941, 0.0612, 0.0604], ["O", "4e", 0.4431, 0.6781, 0.2405], ["O", "4e", 0.4889, 0.2123, 0.5142]], "relaxed_in": "r²SCAN", "before_relaxation": {"source": "a calculated one from the Materials Cloud three-dimensional crystals database, as copied in the data set Massive Atomic Diversity", "space_group": "P2_1/c", "cell": {"a": 8.593, "b": 6.375, "c": 9.977, "beta": 116.69}, "sites": [["Li", "4e", 0.102, 0.2454, 0.4792], ["Li", "4e", 0.2075, 0.5595, 0.167], ["Li", "4e", 0.3348, 0.72, 0.5392], ["Y", "4e", 0.3193, 0.0272, 0.3013], ["B", "4e", 0.0401, 0.6613, 0.8199], ["B", "4e", 0.4451, 0.1722, 0.1083], ["O", "4e", 0.0944, 0.7076, 0.7114], ["O", "4e", 0.1221, 0.211, 0.6937], ["O", "4e", 0.163, 0.556, 0.9465], ["O", "4e", 0.2931, 0.0615, 0.0612], ["O", "4e", 0.4434, 0.6798, 0.2392], ["O", "4e", 0.4889, 0.2103, 0.5147]]}}, "notes_on_the_results": {"notes": ["Through its 4 O, Li1 shares edges with 1 Li and 1 Y, and corners with 3 Li (Li–O–Li 88 to 142°), 2 Y and 4 B. Through its 4 O, Li2 shares edges with 2 Li and 1 Y, and corners with 1 Li (Li–O–Li 88°), 3 Y and 4 B. Through its 4 O, Li3 shares edges with 1 Li and 3 Y, and corners with 2 Li (Li–O–Li 138 to 142°) and 4 B. Through its 8 O, Y shares edges with 5 Li, 1 Y and 3 B, and corners with 5 Li, 2 Y and 2 B. Through its 3 O, B1 shares an edge with 1 Y, and corners with 7 Li and 1 Y. Through its 3 O, B2 shares edges with 2 Y, and corners with 5 Li and 1 Y.", "The relaxed crystal is itself among the listed phases, one from OQMD.", "No moments survive from a start with parallel spins.", "The band gap is indirect, from the zone-boundary point k = (0.5, 0, 0) to Γ. The least direct gap lies at Γ. Here k is in the reciprocal axes of the conventional cell."]}, "run_times": {"relaxation_and_ground_state": ["The learned potential PET-MAD, first guess at the structure, which DFT may not use (48 atoms): 96 s on 4 vCPUs (AMD EPYC).", "r²SCAN single point, 2 runs (48 atoms): 18 s (24 k-points, spin-polarised) and 20 s (84 k-points) on 16 vCPUs (AMD EPYC).", "r²SCAN relaxation (48 atoms, 24 k-points, 5 steps): 15 s on 16 vCPUs (AMD EPYC).", "r²SCAN single point with band energies, 2 runs (48 atoms, 24 k-points): 13 s (bands at 10 k-points) and 23 s (bands at 76 k-points) on 16 vCPUs (AMD EPYC).", "Together these used 30 vCPU-minutes."]}}